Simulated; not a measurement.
{"formula": "Ca(BF4)3", "space_group": "P6_3/m", "property": "a calculation that gave no result", "of": {"calculation": "the phonons' Boltzmann equation", "settings": {"functional": "r2SCAN", "temperature": 300, "grain": 100}}, "method": {"name": "the phonons' Boltzmann equation, for the crystal as relaxed in r²SCAN", "program": "dft"}, "notes": ["The remaining notes are on the crystal's structure and ground state.", "r²SCAN can give a metal moments that are too large, or that the real one lacks, and can choose the wrong order."], "caution": "The crystal's structure or ground state is in some doubt; see the notes after the results.", "structure": {"cell": {"a": 8.893, "c": 5.846}, "sites": [["Ca", "2c", "1/3", "2/3", 0.25], ["B", "6h", 0.392, 0.0967, 0.25], ["F", "6h", 0.0285, 0.4712, 0.25], ["F", "6h", 0.2138, 0.0228, 0.25], ["F", "12i", 0.2024, 0.7433, 0.5545]], "relaxed_in": "r²SCAN", "starting_structure": "a calculated one from the Alexandria database"}, "ground_state": {"method": "r²SCAN", "program": "dft", "energy_above_hull_meV_per_atom": 59, "magnetic_order": "ferromagnetic", "kind_of_order_is_decided_in_this_method": false}, "notes_on_the_results": {"notes": ["The conductivity isn't settled, since in 2 of the first 2 pairs of displaced supercells the electrons settled with other magnetic moments than the crystal's at rest. The supercells have other k-points and another smearing than the ground state, which can change a metal's moments too.", "The remaining notes are on the crystal's structure and ground state.", "The crystal's relaxation moved far from the starting structure.", "The magnetic order is undecided, since a rougher run with opposed spins, which are slight within the atomic spheres, ended near or below parallel spins and wasn't followed up.", "The ground state's Fermi level lies less than 0.1 eV below a gap of about 9.7 eV, with 2 holes between them for every 32 atoms. The crystal's carriers and moments are those of holes in its anions' p bands. A functional without exact exchange spreads such holes too far, and so can a hybrid on the same symmetric structure. A real crystal would probably trap them, on single anions or in bonds between two, and not be a magnetic metal."]}, "run_times": {"this_calculation": ["Drawing of randomly displaced supercells: 2 s on 4 vCPUs (AMD EPYC).", "r²SCAN single point, 4 runs (spin-polarised): from 1.8 min (96 atoms, 18 k-points) to 2.4 min (160 atoms, 9 k-points) on 16 vCPUs (AMD EPYC), summing to 8.2 min.", "Together these used 2.2 vCPU-hours."]}}